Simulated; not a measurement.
{"series": "Core levels after adsorption of the hydrides of Ge, As, Se and Br on Ir(111), with a quarter layer of O in fcc hollows (2×2)", "what_changes": "the element", "about": "These values are gathered from the members' own records, and the series may have further members that aren't given here. A pair of members is compared in the methods that have both. The methods disagree on it if two put it in opposite orders, each by more than any stated margin, and it's otherwise too close to tell if one is within that margin. Signs are counted likewise. A percentage is null where the mean size is within the margin. Agreement between methods doesn't show that they're right.", "quantities": [{"quantity": "shift of the named atom's line from the free molecule's, in eV", "methods_and_checks": ["Plane-wave PAW DFT in VASP 6.6.1, as the difference of total energies with and without a core hole, corrected on a surface for the hole's periodic images. Each functional takes the same structure, which r²SCAN+rVV10 in our DFT code relaxed, mostly from a learned potential's proposal. Each element's binding energies are tied to one measured line, so the functionals' agreement on their size shows little, and it's their changes between members that test them. The runs have a frozen core, and on our test molecules r²SCAN's 2p shifts of Al, Si, P and S were on average 6 to 7% larger than all-electron PySCF's, by up to 0.6 eV, and some metals' were off by as large a share or more. A small shift whose initial- and final-state parts nearly cancel can be off by a larger one. A member with unlike atoms of an element gives the sort that its note names. Unless the quantity names an element, that atom can be of another element from one member to the next, as the one that binds comes first. Outside metals each face has its own zero, its vacuum level, so a change of binding energy between faces includes that of their potentials, and spectra wouldn't show it as it stands. Members can differ in their site and coverage, and their own records have the known errors."], "members": [{"member": "AsH3", "note": "3d5/2 of As in AsH3, bonded to 3 H, and to Ir of the surface; counted from free AsH3's As bonded to 3 H; its sort is unchecked against measurements", "r²SCAN": -0.75, "RPBE": -0.94, "PBEsol": -0.75}, {"member": "H2Se", "note": "3d5/2 of Se in H2Se, bonded to 2 H, and to Ir of the surface; counted from free H2Se's Se bonded to 2 H; its sort is unchecked against measurements", "r²SCAN": -0.69, "RPBE": -0.89, "PBEsol": -0.71}, {"member": "HBr", "note": "3d5/2 of Br in HBr, bonded to H, and to Ir of the surface; counted from free HBr's Br bonded to H", "r²SCAN": -1.42, "RPBE": -1.6, "PBEsol": -1.43}], "agreement": {"margin": 0.1, "all methods": {"on_each_member's_sign": {"agree": 3, "disagree": 0}, "on_each_pair's_order": {"agree": 2, "disagree": 0, "too_close_to_tell": 1}}, "RPBE against r²SCAN": {"on_each_member's_sign": {"agree": 3, "disagree": 0}, "on_each_pair's_order": {"agree": 2, "disagree": 0, "too_close_to_tell": 1}, "mean_difference": -0.19, "mean_absolute_difference_as_percent_of_the_mean_size": 19.9, "mean_absolute_difference_in_changes_between_members_as_percent_of_their_mean_size": 2.7}, "PBEsol against r²SCAN": {"on_each_member's_sign": {"agree": 3, "disagree": 0}, "on_each_pair's_order": {"agree": 2, "disagree": 0, "too_close_to_tell": 1}, "mean_difference": -0.01, "mean_absolute_difference_as_percent_of_the_mean_size": 1.0, "mean_absolute_difference_in_changes_between_members_as_percent_of_their_mean_size": 2.7}}}, {"quantity": "shift from the substrate's own line, of a surface atom that the species has changed, in eV", "methods_and_checks": ["Plane-wave PAW DFT in VASP 6.6.1, as the difference of total energies with and without a core hole, corrected on a surface for the hole's periodic images. Each functional takes the same structure, which r²SCAN+rVV10 in our DFT code relaxed, mostly from a learned potential's proposal. Each element's binding energies are tied to one measured line, so the functionals' agreement on their size shows little, and it's their changes between members that test them. The runs have a frozen core, and on our test molecules r²SCAN's 2p shifts of Al, Si, P and S were on average 6 to 7% larger than all-electron PySCF's, by up to 0.6 eV, and some metals' were off by as large a share or more. A small shift whose initial- and final-state parts nearly cancel can be off by a larger one. A member with unlike atoms of an element gives the sort that its note names. Unless the quantity names an element, that atom can be of another element from one member to the next, as the one that binds comes first. Outside metals each face has its own zero, its vacuum level, so a change of binding energy between faces includes that of their potentials, and spectra wouldn't show it as it stands. Members can differ in their site and coverage, and their own records have the known errors."], "members": [{"member": "AsH3", "note": "4f7/2 of surface Ir bonded to 9 Ir, and to As of the species; its sort is unchecked against measurements", "r²SCAN": -0.29, "RPBE": -0.3, "PBEsol": -0.3}, {"member": "H2Se", "note": "4f7/2 of surface Ir bonded to 9 Ir, and to Se of the species; its sort is unchecked against measurements", "r²SCAN": -0.33, "RPBE": -0.33, "PBEsol": -0.33}, {"member": "HBr", "note": "4f7/2 of surface Ir bonded to 9 Ir, and to Br of the species", "r²SCAN": -0.46, "RPBE": -0.46, "PBEsol": -0.43}], "agreement": {"margin": 0.1, "all methods": {"on_each_member's_sign": {"agree": 3, "disagree": 0}, "on_each_pair's_order": {"agree": 1, "disagree": 0, "too_close_to_tell": 2}}, "RPBE against r²SCAN": {"on_each_member's_sign": {"agree": 3, "disagree": 0}, "on_each_pair's_order": {"agree": 2, "disagree": 0, "too_close_to_tell": 1}, "mean_difference": -0.00333, "mean_absolute_difference_as_percent_of_the_mean_size": 0.9, "mean_absolute_difference_in_changes_between_members_as_percent_of_their_mean_size": 5.9}, "PBEsol against r²SCAN": {"on_each_member's_sign": {"agree": 3, "disagree": 0}, "on_each_pair's_order": {"agree": 1, "disagree": 0, "too_close_to_tell": 2}, "mean_difference": 0.00667, "mean_absolute_difference_as_percent_of_the_mean_size": 3.7, "mean_absolute_difference_in_changes_between_members_as_percent_of_their_mean_size": 23.5}}}]}